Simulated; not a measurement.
{"formula": "MnPtTeO6", "space_group": "P-31c", "property": "magnetic ground state among collinear orders", "method": {"name": "r²SCAN+U (U = 1.7 eV on Mn)", "program": "dft", "known_error": "On oxides and halides with a U in our tests, it told rightly whether a magnet has a net moment or is an antiferromagnet in 158 of 184, missed measured ordered moments by 0.3 μB on average, and gave an order to 10 of 11 that really have none. Its competing phases and elements may have used one too. Put on one zero, their energies agreed within 0.13 meV per atom in nine of ten, but about one magnetic run in fifty ended in another state."}, "notes": ["The moments are spins alone, and a site's is that within a sphere whose radius is about 0.4 of its atom's shortest bond.", "The values with spin–orbit coupling rest on a further run, with no atom moved and the spins started along c. All the others leave it out.", "In our tests on oxides of divalent Mn or Ni, the gap in r²SCAN with a U was mostly too narrow, by up to 1.8 eV."], "caution": "Some of these results are doubtful; see the notes after them.", "structure": {"cell": {"a": 5.168, "c": 9.218}, "sites": [["Mn", "2b", 0, 0, 0], ["Pt", "2c", "1/3", "2/3", 0.25], ["Te", "2d", "2/3", "1/3", 0.25], ["O", "12i", 0.0093, 0.3585, 0.6353]], "relaxed_in": "r²SCAN+U (U = 1.7 eV on Mn)", "starting_structure": "a calculated one from the Alexandria database"}, "values": {"magnetic_order": "antiferromagnetic", "kind_of_order_is_decided_in_this_method": true, "net_moment_μB_per_formula_unit": 0.0, "site_moments_μB": {"Mn": [4.3, -4.3]}, "with_spin_orbit": {"sizes_of_spin_moments_μB": {"Mn": 4.3}}, "without_it_on_the_same_k_points": {"sizes_of_spin_moments_μB": {"Mn": 4.3}}, "list_of_orders": [{"order": "the ground state's order (spins opposed in all of the Mn–Mn pairs at 4.61 Å and none at 5.17 Å)", "energy_meV_per_magnetic_atom": -6.5}, {"order": "spins opposed in half of the Mn–Mn pairs at 4.61 Å and 2/3 at 5.17 Å", "energy_meV_per_magnetic_atom": -5.8}, {"order": "spins opposed in none of the Mn–Mn pairs at 4.61 Å and 2/3 at 5.17 Å", "energy_meV_per_magnetic_atom": -5.7}, {"order": "spins opposed in all of the Mn–Mn pairs at 4.61 Å and 2/3 at 5.17 Å", "energy_meV_per_magnetic_atom": -5.3}, {"order": "parallel spins", "energy_meV_per_magnetic_atom": 0}]}, "ground_state": {"method": "r²SCAN+U", "program": "dft", "energy_above_hull_meV_per_atom": 0}, "notes_on_the_results": {"notes": ["By their coarse meshes of k-points, the list's energies can be several meV off.", "Spins are opposed in all of the Mn–Mn pairs at 4.61 Å and in none at 5.17 Å. The spins form alternating (001) layers, 4.6 Å apart.", "This is the lowest state found from seven collinear starts. The list's distances and energies, per Mn, are from rougher runs with fewer k-points, on the structure relaxed from parallel spins. With the full k-points, and relaxed only where that promised a gain, this state lies 6.4 meV per Mn below parallel spins. Relaxing this order promised next to no gain, so its structure is the one to which the parallel start relaxed. The list leaves out further states, from −3.3 up."]}}